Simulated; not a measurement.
{"formula": "GdOs2CP", "space_group": "Cmcm", "property": "shifts of the vibrations at Γ with pressure", "method": {"name": "harmonic modes at Γ, from force constants by displacements in r²SCAN, in cells with 2% less and more volume, with the shape and atoms relaxed, in the same magnetic order", "program": "The DFT code, with our own scripts for the modes and their slopes", "known_error": "In our only test on a metal, Sb, the slope was nearly twice the measured one, while in 14 insulators without moments, half of 62 measured slopes, all under 10 cm⁻¹ per GPa, were met within 0.4."}, "notes": ["A Grüneisen parameter is −d ln ν/d ln V, and a slope is that times the frequency over the bulk modulus, both at zero pressure and 0 K.", "In our tests, two codes' Grüneisen parameters differed by up to 0.15 for lines above 170 cm⁻¹, and mostly by up to 0.4 for those from 90 to 150, and none under 90 was compared. For a line near 90 cm⁻¹ that pressure softens fast, they were −5.9 and −4.4.", "In our tests on 20 non-magnetic metals in r²SCAN, 1.5 times the k-points along each axis changed the highest line's Grüneisen parameter by 3% or less in 18, and by 10 and 14% in the other two.", "The k-points can move a metal's low modes far: in our tests a denser mesh raised one by half in one metal, and made a large imaginary one real in another.", "The values leave out spin–orbit coupling.", "The remaining notes are on the crystal's structure and ground state.", "r²SCAN can choose the wrong magnetic order in a metal."], "caution": "Some of these results are doubtful; see the notes after them.", "structure": {"cell": {"a": 3.844, "b": 11.034, "c": 7.037}, "sites": [["Gd", "4c", 0, 0.4552, 0.25], ["Os", "8f", 0, 0.1667, 0.0532], ["C", "4a", 0, 0, 0], ["P", "4c", 0, 0.7303, 0.25]], "relaxed_in": "r²SCAN", "starting_structure": "a calculated one from the Open Quantum Materials Database"}, "values": {"highest_mode_slope_cm-1_per_GPa": 4.5, "highest_mode_gruneisen_parameter": 1.05, "least_gruneisen_parameter_of_modes_from_50_cm-1": 0.43, "modes": [{"frequency_cm-1": 53, "symmetry": "Au", "allowed_in": "neither Raman nor infrared", "gruneisen_parameter": 9.6, "slope_cm-1_per_GPa": 2.3, "kinetic_energy_and_motion": "Os 99%; shifts Os₂C groups"}, {"frequency_cm-1": 81, "symmetry": "B1u", "allowed_in": "infrared", "gruneisen_parameter": 1.8, "slope_cm-1_per_GPa": 0.7, "kinetic_energy_and_motion": "Os 97%; shifts Os₂C groups"}, {"frequency_cm-1": 82, "symmetry": "B3g", "allowed_in": "Raman", "gruneisen_parameter": 4.5, "slope_cm-1_per_GPa": 1.7, "kinetic_energy_and_motion": "Os 97%; turns Os₂C groups"}, {"frequency_cm-1": 112, "symmetry": "Ag", "allowed_in": "Raman", "gruneisen_parameter": 1.9, "slope_cm-1_per_GPa": 0.9, "kinetic_energy_and_motion": "Gd 96%"}, {"frequency_cm-1": 112, "symmetry": "B1g", "allowed_in": "Raman", "gruneisen_parameter": 2.4, "slope_cm-1_per_GPa": 1.2, "kinetic_energy_and_motion": "Gd 99%"}, {"frequency_cm-1": 116, "symmetry": "B3u", "allowed_in": "infrared", "gruneisen_parameter": 1.9, "slope_cm-1_per_GPa": 1.0, "kinetic_energy_and_motion": "Gd 71%, Os 27%"}, {"frequency_cm-1": 117, "symmetry": "B1u", "allowed_in": "infrared", "gruneisen_parameter": 1.8, "slope_cm-1_per_GPa": 0.9, "kinetic_energy_and_motion": "Gd 71%, Os 27%"}, {"frequency_cm-1": 133, "symmetry": "B2u", "allowed_in": "infrared", "gruneisen_parameter": 1.8, "slope_cm-1_per_GPa": 1.1, "kinetic_energy_and_motion": "Gd 70%, Os 29%"}, {"frequency_cm-1": 133, "symmetry": "B2g", "allowed_in": "Raman", "gruneisen_parameter": 3.7, "slope_cm-1_per_GPa": 2.2, "kinetic_energy_and_motion": "Os 100%; turns Os₂C groups"}, {"frequency_cm-1": 139, "symmetry": "B3g", "allowed_in": "Raman", "gruneisen_parameter": 1.6, "slope_cm-1_per_GPa": 1.0, "kinetic_energy_and_motion": "Gd 95%"}, {"frequency_cm-1": 147, "symmetry": "B1g", "allowed_in": "Raman", "gruneisen_parameter": 1.7, "slope_cm-1_per_GPa": 1.1, "kinetic_energy_and_motion": "Os 94%; turns Os₂C groups"}, {"frequency_cm-1": 150, "symmetry": "B2u", "allowed_in": "infrared", "gruneisen_parameter": 2.8, "slope_cm-1_per_GPa": 1.9, "kinetic_energy_and_motion": "Os 97%; shifts Os₂C groups"}, {"frequency_cm-1": 171, "symmetry": "Ag", "allowed_in": "Raman", "gruneisen_parameter": 2.4, "slope_cm-1_per_GPa": 1.8, "kinetic_energy_and_motion": "Os 96%; turns Os₂C groups"}, {"frequency_cm-1": 220, "symmetry": "Ag", "allowed_in": "Raman", "gruneisen_parameter": 1.53, "slope_cm-1_per_GPa": 1.5, "kinetic_energy_and_motion": "Os 97%; stretches Os–C symmetrically"}, {"frequency_cm-1": 227, "symmetry": "B3g", "allowed_in": "Raman", "gruneisen_parameter": 1.31, "slope_cm-1_per_GPa": 1.3, "kinetic_energy_and_motion": "Os 95%; stretches Os–C symmetrically"}, {"frequency_cm-1": 287, "symmetry": "Ag", "allowed_in": "Raman", "gruneisen_parameter": 1.29, "slope_cm-1_per_GPa": 1.6, "kinetic_energy_and_motion": "P 94%; stretches Os–P"}, {"frequency_cm-1": 298, "symmetry": "B2u", "allowed_in": "infrared", "gruneisen_parameter": 1.35, "slope_cm-1_per_GPa": 1.8, "kinetic_energy_and_motion": "P 91%; stretches Os–P"}, {"frequency_cm-1": 327, "symmetry": "B3u", "allowed_in": "infrared", "gruneisen_parameter": 2.97, "slope_cm-1_per_GPa": 4.3, "kinetic_energy_and_motion": "P 91%; stretches Os–P"}, {"frequency_cm-1": 336, "symmetry": "B1g", "allowed_in": "Raman", "gruneisen_parameter": 2.93, "slope_cm-1_per_GPa": 4.4, "kinetic_energy_and_motion": "P 95%; stretches Os–P"}, {"frequency_cm-1": 336, "symmetry": "B1u", "allowed_in": "infrared", "gruneisen_parameter": 2.58, "slope_cm-1_per_GPa": 3.9, "kinetic_energy_and_motion": "P 93%; stretches Os–P"}, {"frequency_cm-1": 392, "symmetry": "B3g", "allowed_in": "Raman", "gruneisen_parameter": 2.04, "slope_cm-1_per_GPa": 3.6, "kinetic_energy_and_motion": "P 96%; stretches Os–P"}, {"frequency_cm-1": 424, "symmetry": "B3u", "allowed_in": "infrared", "gruneisen_parameter": 0.73, "slope_cm-1_per_GPa": 1.4, "kinetic_energy_and_motion": "C 94%; bends Os₂C groups"}, {"frequency_cm-1": 432, "symmetry": "Au", "allowed_in": "neither Raman nor infrared", "gruneisen_parameter": 0.73, "slope_cm-1_per_GPa": 1.4, "kinetic_energy_and_motion": "C 99%; bends Os₂C groups"}, {"frequency_cm-1": 461, "symmetry": "B2u", "allowed_in": "infrared", "gruneisen_parameter": 0.43, "slope_cm-1_per_GPa": 0.9, "kinetic_energy_and_motion": "C 98%; bends Os₂C groups"}, {"frequency_cm-1": 470, "symmetry": "B1u", "allowed_in": "infrared", "gruneisen_parameter": 0.48, "slope_cm-1_per_GPa": 1.0, "kinetic_energy_and_motion": "C 98%; bends Os₂C groups"}, {"frequency_cm-1": 943, "symmetry": "B1u", "allowed_in": "infrared", "gruneisen_parameter": 1.08, "slope_cm-1_per_GPa": 4.6, "kinetic_energy_and_motion": "C 98%; stretches Os–C antisymmetrically"}, {"frequency_cm-1": 966, "symmetry": "B2u", "allowed_in": "infrared", "gruneisen_parameter": 1.05, "slope_cm-1_per_GPa": 4.5, "kinetic_energy_and_motion": "C 97%; stretches Os–C antisymmetrically"}], "bulk_modulus_GPa": 223, "percent_change_of_axes_for_1_percent_of_volume": {"a": 0.47, "b": 0.23, "c": 0.29}}, "ground_state": {"method": "r²SCAN", "program": "dft", "energy_above_hull_meV_per_atom": 152, "magnetic_order": "antiferromagnetic"}, "notes_on_the_results": {"notes": ["If it's really a metal, free electrons largely hide the infrared lines.", "A separate calculation of its harmonic spectrum, by frozen waves, found no imaginary mode at its own wavevectors."]}, "run_times": {"this_property": ["r²SCAN relaxation in a fixed cell, 6 runs (10 atoms, 600 k-points, spin-polarised): from 30 s (2 steps) to 76 s (5 steps) on 16 vCPUs (AMD EPYC), summing to 4.8 min.", "r²SCAN finite-difference Γ-point phonons with their ground state, 3 runs (10 atoms, 600 k-points, spin-polarised): 20 to 22 min each on 16 vCPUs (Intel Xeon), summing to 65 min.", "Together these used 19 vCPU-hours."]}}